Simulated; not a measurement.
{"series": "surface segregation, as its sublattice changes (dopant: Si; crystal: GaAs; face: (111)A-2×2; cover: none)", "what_changes": "its sublattice", "about": "These values are gathered from the members' own records, and the series may have further members that aren't given here. A pair of members is compared in the methods that have both. The methods disagree on it if two put it in opposite orders, each by more than any stated margin, and it's otherwise too close to tell if one is within that margin. Signs are counted likewise. A percentage is null where the mean size is within the margin. Agreement between methods doesn't show that they're right.", "quantities": [{"quantity": "the segregation energy from a deep layer to the lowest site in the outermost layer of the atoms that it replaces, with any cover left in place, in eV", "methods_and_checks": ["Plane-wave PAW DFT on slabs in the DFT code, with no zero-point terms. The structures were relaxed with r²SCAN+rVV10, and any other method is a single point on those. This sort of step missed our check against measurements. Against 6 measured segregation enthalpies on Si(001) and Ge(001), r²SCAN+rVV10 was off by 0.29 eV on average (53% of their mean size), and too low in 4. On the same structures the error was 0.30 eV (53%) in HSE06-D3(BJ), 0.26 eV (47%) in rev-vdW-DF2, 0.28 eV (51%) in RPBE. Of 9 differences over 0.3 eV between those cases, r²SCAN+rVV10 had the right sign in 8, and was off by 0.39 eV (72%) on average. The references are all one laboratory's, from growth that may not have reached equilibrium, and no compound was checked. RPBE has no dispersion term, so can put a state that dispersion binds, as it does a large adsorbed molecule, far too high. The methods' agreement is therefore also counted without it. "], "members": [{"member": "anion sites", "note": "Its own record lists a doubt. The program warned of one of its states in HSE06-D3(BJ).", "r²SCAN+rVV10": -0.07, "HSE06-D3(BJ)": -0.13, "rev-vdW-DF2": 0.03, "RPBE": -0.01}, {"member": "cation sites", "note": "On a finer k-mesh, r²SCAN+rVV10 gives -0.34 eV.", "r²SCAN+rVV10": -0.4, "HSE06-D3(BJ)": -0.46, "rev-vdW-DF2": -0.17, "RPBE": -0.24}], "agreement": {"margin": 0.03, "all methods but RPBE": {"on_each_member's_sign": {"agree": 1, "disagree": 0, "too_close_to_tell": 1}, "on_each_pair's_order": {"agree": 1, "disagree": 0}}, "all methods": {"on_each_member's_sign": {"agree": 1, "disagree": 0, "too_close_to_tell": 1}, "on_each_pair's_order": {"agree": 1, "disagree": 0}}, "HSE06-D3(BJ) against r²SCAN+rVV10": {"on_each_member's_sign": {"agree": 2, "disagree": 0}, "on_each_pair's_order": {"agree": 1, "disagree": 0}, "mean_difference": -0.06, "mean_absolute_difference_as_percent_of_the_mean_size": 25.5, "mean_absolute_difference_in_changes_between_members_as_percent_of_their_mean_size": 0.0}, "rev-vdW-DF2 against r²SCAN+rVV10": {"on_each_member's_sign": {"agree": 1, "disagree": 0, "too_close_to_tell": 1}, "on_each_pair's_order": {"agree": 1, "disagree": 0}, "mean_difference": 0.165, "mean_absolute_difference_as_percent_of_the_mean_size": 70.2, "mean_absolute_difference_in_changes_between_members_as_percent_of_their_mean_size": 39.4}, "RPBE against r²SCAN+rVV10": {"on_each_member's_sign": {"agree": 1, "disagree": 0, "too_close_to_tell": 1}, "on_each_pair's_order": {"agree": 1, "disagree": 0}, "mean_difference": 0.11, "mean_absolute_difference_as_percent_of_the_mean_size": 46.8, "mean_absolute_difference_in_changes_between_members_as_percent_of_their_mean_size": 30.3}}}, {"quantity": "the segregation energy from a deep layer to the lowest site in the second outermost layer of the atoms that it replaces, with any cover left in place, in eV", "methods_and_checks": ["Plane-wave PAW DFT on slabs in the DFT code, with no zero-point terms. The structures were relaxed with r²SCAN+rVV10, and any other method is a single point on those. This sort of step missed our check against measurements. Against 6 measured segregation enthalpies on Si(001) and Ge(001), r²SCAN+rVV10 was off by 0.29 eV on average (53% of their mean size), and too low in 4. On the same structures the error was 0.30 eV (53%) in HSE06-D3(BJ), 0.26 eV (47%) in rev-vdW-DF2, 0.28 eV (51%) in RPBE. Of 9 differences over 0.3 eV between those cases, r²SCAN+rVV10 had the right sign in 8, and was off by 0.39 eV (72%) on average. The references are all one laboratory's, from growth that may not have reached equilibrium, and no compound was checked. RPBE has no dispersion term, so can put a state that dispersion binds, as it does a large adsorbed molecule, far too high. The methods' agreement is therefore also counted without it. "], "members": [{"member": "anion sites", "note": "Its own record lists a doubt. The program warned of one of its states in HSE06-D3(BJ).", "r²SCAN+rVV10": -0.03, "HSE06-D3(BJ)": -0.04, "rev-vdW-DF2": -0.03, "RPBE": -0.04}, {"member": "cation sites", "note": "On a finer k-mesh, r²SCAN+rVV10 gives -0.16 eV.", "r²SCAN+rVV10": -0.21, "HSE06-D3(BJ)": -0.24, "rev-vdW-DF2": -0.17, "RPBE": -0.18}], "agreement": {"margin": 0.03, "all methods but RPBE": {"on_each_member's_sign": {"agree": 1, "disagree": 0, "too_close_to_tell": 1}, "on_each_pair's_order": {"agree": 1, "disagree": 0}}, "all methods": {"on_each_member's_sign": {"agree": 1, "disagree": 0, "too_close_to_tell": 1}, "on_each_pair's_order": {"agree": 1, "disagree": 0}}, "HSE06-D3(BJ) against r²SCAN+rVV10": {"on_each_member's_sign": {"agree": 1, "disagree": 0, "too_close_to_tell": 1}, "on_each_pair's_order": {"agree": 1, "disagree": 0}, "mean_difference": -0.02, "mean_absolute_difference_as_percent_of_the_mean_size": 16.7, "mean_absolute_difference_in_changes_between_members_as_percent_of_their_mean_size": 11.1}, "rev-vdW-DF2 against r²SCAN+rVV10": {"on_each_member's_sign": {"agree": 1, "disagree": 0, "too_close_to_tell": 1}, "on_each_pair's_order": {"agree": 1, "disagree": 0}, "mean_difference": 0.02, "mean_absolute_difference_as_percent_of_the_mean_size": 16.7, "mean_absolute_difference_in_changes_between_members_as_percent_of_their_mean_size": 22.2}, "RPBE against r²SCAN+rVV10": {"on_each_member's_sign": {"agree": 1, "disagree": 0, "too_close_to_tell": 1}, "on_each_pair's_order": {"agree": 1, "disagree": 0}, "mean_difference": 0.01, "mean_absolute_difference_as_percent_of_the_mean_size": 16.7, "mean_absolute_difference_in_changes_between_members_as_percent_of_their_mean_size": 22.2}}}]}